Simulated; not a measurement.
{"material": "amorphous B₄₆Al₂₈Si₂₆ oxynitride with 50% N", "family": "silicate glasses and oxynitrides", "design": {"base": "B", "second": "Al", "second_percent": 28, "third": "Si", "third_percent": 26, "fourth": null, "fourth_percent": 0, "nitrogen": 50}, "nominal_atomic_percent": {"Al": 12.15, "B": 19.97, "N": 28.3, "O": 28.3, "Si": 11.28}, "method": "One cell of this glass, which learned potentials quenched from the melt and DFT then relaxed. One cell's values scatter about the glass's. Springs kept the hot anions from pairing. So fast a quench leaves more disorder than a real glass has, and the composition may really crystallise or unmix. VASP then calculated the cells in r²SCAN+rVV10 at one k-point, without spin. A cell counts as relaxed if no force is over 0.15 eV/Å. A learned potential proposes how the ions follow a strain or a field, and directions in which it slides are pinned. That can leave one cell's modulus a fifth too high. The moduli are Voigt's averages, an upper bound. Neighbours are counted within 1.32 times the cation's usual distance to its three nearest anions, and their means are over the cations. The mean bond length averages each kind of bond's median. The formation energy is from the elements' crystals and molecules, whose runs had their own cutoff and k-meshes, with no correction. The electrons' responses are plain r²SCAN's. The spectrum is of independent electrons on a finer mesh, with the empty bands raised by HSE06's shift. Tauc's line is fitted where α is 30,000 to 200,000 per cm, and no gap is given where it ends well below the cells' lowest transitions. The index is at 633 nm, from ε∞ in a finite field, with that spectrum's dispersion.", "check_against_measurements": {"summary": "Against measurements on dense films and bulk glasses of oxides and oxynitrides, this method's mean error, and its root-mean-square error in a change, were: density 1% low and 5% (45 cases); Young's modulus 18% low and 21% (29 cases); index 1% high and 3% (34 cases); dielectric constant κ 3% low and 37% (76 cases); Tauc gap 13% low and 23% (31 cases, and 1 with no value). Over amorphous materials of all sorts, they were 1% high and 2% for 50 bond lengths, and 1% high and 13% for 53 coordination numbers. No formation energy or thermal conductivity was compared.", "properties": {"density": {"bar": "met", "least_change_taken_as_resolved": "12%"}, "Young's modulus": {"bar": "missed, with an error in a change of 21% (23% among films), against a bar of 11% and 64% for predicting no change", "least_change_taken_as_resolved": "26%"}, "refractive index": {"bar": "missed, with an error in a change of 4.1% among films, against a bar of 3.5% and 19% for predicting no change", "least_change_taken_as_resolved": "7%"}, "dielectric constant κ": {"bar": "missed, with an error in a change of 37% (45% among films), against a bar of 15% and 90% for predicting no change", "least_change_taken_as_resolved": "57%"}, "Tauc gap": {"bar": "missed, with an error in a change of 23%, against a bar of 9% and 39% for predicting no change", "least_change_taken_as_resolved": "26%"}, "mean bond length": {"bar": "missed, with an error in a change of 2.7% among films, against a bar of 2% and 22% for predicting no change", "least_change_taken_as_resolved": "4%"}, "mean coordination number": {"bar": "missed, with an error in a change of 13% (15% among films), against a bar of 10% and 69% for predicting no change", "least_change_taken_as_resolved": "17%"}}}, "caution": "Some of these results are doubtful; see the notes after them.", "atoms_in_the_cell": {"Al": 12, "B": 19, "N": 27, "O": 28, "Si": 11}, "density_g_per_cm3": 2.62, "youngs_modulus_gpa": 135.385, "mean_coordination": 3.667, "mean_bond_length_angstrom": 1.641, "formation_energy_ev_per_atom": -1.887, "bulk_modulus_gpa": 111.402, "shear_modulus_gpa": 52.173, "failures": [], "structure_from_the_learned_potential": {"cubic_cell_side_angstrom": 10.188, "positions_angstrom": {"Al": [[0.965, 0.541, 4.948], [1.341, 2.634, 7.305], [8.793, 9.117, 1.393], [6.16, 8.658, 2.81], [2.035, 8.889, 7.471], [9.031, 7.987, 4.148], [6.811, 5.751, 3.865], [9.989, 5.331, 3.403], [4.009, 2.558, 6.823], [3.991, 7.027, 2.666], [3.698, 9.869, 1.141], [6.238, 0.899, 5.256]], "B": [[0.174, 7.545, 0.259], [1.117, 10.058, 2.305], [8.103, 5.223, 9.224], [6.882, 8.294, 9.222], [9.388, 2.619, 9.152], [3.233, 0.868, 9.098], [1.915, 6.932, 4.197], [7.946, 1.688, 0.82], [6.334, 5.382, 1.228], [0.19, 4.794, 8.358], [9.305, 8.996, 8.61], [7.691, 9.053, 6.759], [3.497, 0.317, 5.911], [5.539, 7.691, 0.496], [9.466, 3.684, 1.495], [6.331, 3.421, 5.351], [7.982, 6.884, 0.612], [0.033, 8.776, 6.348], [1.389, 9.601, 9.999]], "N": [[3.024, 7.313, 7.689], [7.518, 5.541, 0.316], [5.672, 3.294, 6.624], [10.182, 8.854, 9.819], [5.495, 7.926, 9.176], [9.896, 9.664, 7.46], [7.592, 0.315, 6.393], [6.665, 2.071, 1.369], [4.787, 8.499, 1.588], [0.181, 3.378, 8.54], [1.896, 9.804, 1.128], [6.586, 2.514, 4.294], [7.181, 8.073, 0.503], [0.759, 7.671, 6.67], [5.635, 7.128, 3.874], [1.525, 0.935, 3.245], [7.663, 8.03, 5.706], [4.394, 0.712, 9.956], [7.907, 8.688, 8.291], [2.37, 5.847, 5.149], [2.494, 3.192, 6.078], [4.599, 1.004, 6.042], [0.256, 4.67, 1.642], [2.935, 2.236, 8.515], [2.21, 10.011, 8.911], [2.284, 10.011, 5.995], [6.344, 4.641, 2.46]], "O": [[4.516, 3.34, 0.303], [2.345, 4.687, 9.905], [4.113, 1.362, 2.192], [8.716, 1.644, 8.501], [9.409, 5.6, 8.968], [0.551, 6.932, 3.815], [2.809, 3.423, 3.473], [2.148, 2.49, 1.03], [5.848, 9.609, 4.3], [1.307, 6.884, 0.294], [5.318, 5.933, 7.371], [0.066, 1.672, 6.223], [10.157, 9.372, 2.479], [5.149, 8.362, 6.527], [7.442, 4.597, 8.206], [7.892, 8.745, 2.9], [6.892, 4.786, 5.411], [5.341, 6.314, 1.054], [2.788, 7.826, 3.702], [8.47, 6.223, 3.657], [9.269, 7.158, 1.058], [9.996, 9.307, 5.049], [1.159, 5.237, 7.543], [8.955, 2.814, 0.344], [0.452, 4.135, 4.466], [8.452, 0.515, 0.758], [2.824, 5.803, 2.078], [8.67, 3.318, 2.575]], "Si": [[6.042, 8.162, 5.206], [4.67, 7.386, 7.763], [5.042, 1.892, 0.822], [1.902, 6.44, 6.721], [7.01, 3.113, 2.731], [6.317, 4.766, 7.074], [1.691, 5.446, 1.01], [2.95, 3.211, 9.975], [9.021, 0.898, 7.055], [2.576, 2.099, 2.583], [2.043, 4.153, 4.79]]}}, "structure_relaxed_by_dft": {"cubic_cell_side_angstrom": 10.179, "positions_angstrom": {"Al": [[0.958, 0.552, 4.936], [1.331, 2.659, 7.29], [8.759, 9.101, 1.393], [6.135, 8.68, 2.824], [2.043, 8.871, 7.441], [9.04, 7.997, 4.117], [6.809, 5.747, 3.87], [9.976, 5.333, 3.4], [3.995, 2.549, 6.834], [4.021, 7.002, 2.642], [3.691, 9.881, 1.145], [6.227, 0.895, 5.274]], "B": [[0.185, 7.549, 0.268], [1.103, 10.044, 2.284], [8.099, 5.21, 9.229], [6.866, 8.286, 9.207], [9.369, 2.626, 9.151], [3.238, 0.869, 9.075], [1.93, 6.935, 4.17], [7.945, 1.682, 0.827], [6.301, 5.363, 1.229], [0.187, 4.794, 8.354], [9.298, 8.967, 8.593], [7.704, 9.038, 6.756], [3.506, 0.294, 5.905], [5.532, 7.713, 0.504], [9.46, 3.685, 1.509], [6.312, 3.408, 5.358], [7.975, 6.879, 0.615], [0.032, 8.77, 6.331], [1.401, 9.583, 9.967]], "N": [[3.019, 7.288, 7.679], [7.496, 5.544, 0.317], [5.651, 3.297, 6.631], [0.018, 8.825, 9.773], [5.474, 7.939, 9.173], [9.861, 9.65, 7.439], [7.582, 0.314, 6.387], [6.66, 2.061, 1.371], [4.787, 8.518, 1.586], [0.171, 3.383, 8.536], [1.893, 9.808, 1.11], [6.568, 2.501, 4.304], [7.18, 8.075, 0.502], [0.761, 7.663, 6.654], [5.626, 7.125, 3.873], [1.503, 0.937, 3.224], [7.665, 8.024, 5.698], [4.391, 0.717, 9.94], [7.897, 8.655, 8.285], [2.378, 5.849, 5.129], [2.499, 3.18, 6.054], [4.603, 0.987, 6.092], [0.261, 4.671, 1.644], [2.927, 2.246, 8.501], [2.224, 9.997, 8.878], [2.284, 9.992, 5.963], [6.327, 4.627, 2.469]], "O": [[4.518, 3.346, 0.301], [2.344, 4.697, 9.891], [4.101, 1.362, 2.187], [8.698, 1.646, 8.501], [9.402, 5.607, 8.959], [0.558, 6.933, 3.798], [2.807, 3.416, 3.458], [2.143, 2.499, 1.019], [5.828, 9.606, 4.317], [1.326, 6.895, 0.344], [5.33, 5.918, 7.415], [0.064, 1.674, 6.221], [10.141, 9.336, 2.457], [5.151, 8.339, 6.532], [7.451, 4.558, 8.21], [7.869, 8.746, 2.902], [6.888, 4.789, 5.421], [5.324, 6.33, 1.094], [2.803, 7.823, 3.658], [8.462, 6.229, 3.646], [9.262, 7.147, 1.05], [9.997, 9.302, 5.028], [1.156, 5.22, 7.517], [8.946, 2.819, 0.356], [0.453, 4.139, 4.462], [8.471, 0.515, 0.763], [2.845, 5.77, 2.094], [8.663, 3.316, 2.594]], "Si": [[6.041, 8.144, 5.208], [4.664, 7.372, 7.77], [5.044, 1.892, 0.813], [1.893, 6.429, 6.706], [7.002, 3.103, 2.746], [6.324, 4.755, 7.081], [1.701, 5.443, 1.025], [2.947, 3.217, 9.956], [9.0, 0.906, 7.053], [2.562, 2.098, 2.568], [2.05, 4.153, 4.778]]}}, "notes_on_the_results": {"known_limit": "Over the 6 cells of amorphous B₄₆Al₂₈Si₂₆ oxynitride with 50% N, 13 of the 119 B atoms have only two neighbours. The learned potential's fast quench often leaves such atoms, so boron's coordination here, and the properties that depend on it, needn't be a real glass's."}, "run_times": ["melt and quench on the learned potential PET-MAD-S 1.6 (with VASP's single points, to correct its pressure), 6 runs (97 to 99 atoms): 4,022 to 7,619 s each on 4 vCPUs (AMD EPYC, Intel Xeon).", "r²SCAN+rVV10 relaxation in VASP, 6 runs (97 to 99 atoms): 150 to 944 s each on 16 vCPUs (AMD EPYC, Intel Xeon).", "r²SCAN response to a field in VASP, 4 runs (99 atoms): 555 to 1,281 s each on 16 vCPUs (AMD EPYC, Intel Xeon).", "r²SCAN+rVV10 force constants in VASP, 4 runs (99 atoms): 331 to 823 s each on 16 vCPUs (AMD EPYC).", "r²SCAN+rVV10 elastic constants in VASP, 6 runs (97 to 99 atoms): 567 to 1,296 s each on 16 vCPUs (AMD EPYC, Intel Xeon).", "HSE06 levels in VASP, 4 runs (99 atoms): 77 to 113 s each on 16 vCPUs (AMD EPYC, Intel Xeon).", "r²SCAN optical spectrum in VASP, 4 runs (99 atoms): 344 to 536 s each on 16 vCPUs (AMD EPYC, Intel Xeon)."]}